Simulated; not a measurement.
{"material": "amorphous GeS", "nominal_atomic_percent": {"Ge": 50.0, "S": 50.0}, "how_its_cells_were_made": "A learned potential (a NEP) cooled 6 melts of about 100 atoms (starting temperature 1200 K) at 0.7 K/ps, under 0.3 GPa, and another, PET-MAD, annealed them. VASP, in r²SCAN+rVV10 without spin, then relaxed each glass's atoms and volume at 0 K. The melts were cooled under a load, which was chosen to bring six trial glasses near their measured densities. So fast a quench leaves more disorder than a real glass has, and the composition may really crystallise or unmix.", "cell": "Number 2 of 6. One cell's values scatter about the glass's.", "atoms_in_the_cell": {"Ge": 50, "S": 50}, "structure": {"method": "A learned potential's quench, last relaxed in r²SCAN+rVV10 by our DFT code.", "cubic_cell_side_angstrom": 13.325, "positions_angstrom": {"Ge": [[7.62, 2.97, 1.5], [2.14, 12.07, 8.15], [6.61, 7.64, 4.02], [7.79, 9.78, 6.0], [10.77, 10.0, 7.7], [0.11, 6.21, 11.64], [2.27, 4.55, 8.57], [12.56, 12.62, 9.02], [9.75, 2.51, 6.11], [9.59, 2.86, 11.61], [6.0, 6.26, 0.07], [1.88, 0.37, 4.19], [11.51, 12.96, 0.22], [0.94, 1.23, 11.54], [5.5, 5.23, 2.46], [6.97, 4.55, 10.28], [12.67, 8.52, 8.44], [1.68, 9.23, 9.2], [1.63, 10.81, 11.51], [1.44, 10.13, 4.12], [13.27, 4.13, 6.37], [5.82, 6.75, 9.77], [6.04, 6.85, 7.26], [8.52, 10.99, 11.23], [6.68, 11.63, 9.19], [1.11, 1.7, 1.38], [11.04, 2.06, 0.14], [5.95, 4.62, 4.93], [10.6, 8.09, 5.09], [5.82, 2.68, 8.72], [0.81, 4.83, 3.4], [3.55, 5.95, 10.21], [2.12, 1.23, 7.45], [3.21, 3.27, 0.27], [13.21, 10.1, 2.02], [5.21, 11.5, 13.11], [3.07, 7.32, 2.1], [6.36, 0.62, 10.24], [6.18, 8.64, 11.26], [10.25, 3.64, 9.36], [12.39, 4.77, 8.75], [7.6, 0.42, 0.05], [1.52, 8.18, 5.71], [10.91, 11.02, 12.1], [7.36, 2.53, 5.27], [9.75, 0.77, 3.23], [5.43, 12.48, 5.75], [4.9, 11.7, 3.18], [12.74, 6.61, 2.12], [9.9, 8.05, 1.01]], "S": [[3.61, 9.78, 3.54], [4.43, 4.98, 12.13], [7.57, 11.36, 0.13], [0.04, 1.29, 3.37], [1.3, 11.96, 5.49], [8.17, 4.4, 12.36], [6.09, 1.27, 6.64], [2.36, 12.73, 10.49], [5.7, 8.84, 6.01], [2.87, 8.2, 7.55], [11.53, 9.09, 13.02], [2.05, 7.5, 10.98], [7.68, 11.93, 6.07], [8.4, 8.69, 11.41], [12.67, 10.81, 10.64], [11.07, 6.0, 0.78], [11.15, 10.32, 5.55], [7.81, 4.96, 2.72], [12.15, 0.91, 10.62], [12.9, 7.31, 6.48], [5.4, 0.53, 12.4], [2.05, 5.13, 1.32], [5.19, 10.65, 10.77], [8.83, 8.78, 7.71], [10.6, 0.62, 5.24], [0.48, 12.99, 0.25], [10.93, 4.3, 5.71], [8.7, 5.16, 8.89], [10.41, 12.28, 2.14], [10.31, 11.94, 8.63], [11.84, 6.87, 9.82], [0.63, 4.19, 10.36], [4.94, 3.06, 1.87], [2.33, 6.5, 4.33], [11.63, 8.5, 2.97], [8.4, 9.15, 3.94], [12.97, 3.11, 0.17], [3.37, 2.47, 9.03], [10.24, 2.71, 2.18], [9.69, 1.8, 8.21], [8.57, 0.79, 11.17], [7.45, 1.14, 3.43], [4.57, 5.25, 6.7], [0.01, 2.03, 7.45], [0.97, 8.14, 1.16], [5.11, 8.39, 13.24], [3.23, 13.17, 2.53], [2.98, 1.84, 5.46], [7.6, 6.12, 5.68], [4.54, 11.75, 7.74]]}}, "density": {"method": "The volume that VASP's r²SCAN+rVV10 gave after the learned potential's quench.", "known_error": "It was about 4% under the measured density in 32 chalcogenide glasses and films.", "g_per_cm3": 3.67}, "thermal_conductivity": {"method": "Calculated by the harmonic theory of Allen and Feldman, in r²SCAN+rVV10 without spin, by our plane-wave PAW DFT code. That relaxed the cell's atoms again at its volume, to 0.003 eV/Å, and found its force constants by perturbation theory, at 300 eV and Γ. They were interpolated to 4×4×4 wavevectors, with the long-ranged forces of the Born charges. A mode's diffusivity sums its couplings to the others by the heat flux, and we gave that sum's delta function a Gaussian's standard deviation of 0.56 meV, which is four spacings of the lower half of the modes. The modes have Bose–Einstein statistics, and the structure is frozen at every temperature. Anharmonicity, the long free paths of sound waves, any electrons' heat and a film's interfaces are left out.", "known_error": "It usually reads low, and it failed its check on changes. For about 35 chalcogenide glasses and films at room temperature, it gave a median of about 0.75 of the measured value, and 0.6 to 1.15 for eight in ten. Most bulk selenides read about 0.7, as did Ge₂Sb₂Te₅, the best-measured film, while one laboratory's films and two Te-rich glasses mostly read high. It followed the changes among bulk Ge–Ga–Se glasses, but among like tellurides it did worse than assuming none. Other temperatures are unchecked, and many such glasses soften or crystallise below 600 K.", "at_300_k_w_per_m_k": 0.261, "along_x_y_and_z_at_300_k_w_per_m_k": [0.257, 0.257, 0.269], "by_temperature_w_per_m_k": {"100 K": 0.21, "150 K": 0.237, "200 K": 0.25, "250 K": 0.257, "300 K": 0.261, "400 K": 0.266, "500 K": 0.268, "600 K": 0.269}}, "dielectric_response": {"method": "Perturbation theory in r²SCAN+rVV10 by our DFT code, on one shifted k-point, with the ions' part from the harmonic modes at Γ. One soft mode can dominate that part in a cell.", "known_error": "These weren't checked against measurements, and defect levels in a quenched cell's gap can inflate them. In 99 chalcogenide cells the electronic constant was a median 6% above that of a method in VASP, and the static one 9%. In this cell, the program warned that the k-points may be too few for this response.", "electronic_dielectric_constant": 10.6, "static_dielectric_constant": 22.2, "mean_born_charges_e": {"Ge": 2.18, "S": -2.18}}, "run_times": ["r²SCAN+rVV10 relaxation, perturbation theory with a field and Allen–Feldman sums in our DFT code (100 atoms): 637 s on 16 vCPUs (AMD EPYC)."]}